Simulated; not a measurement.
{"formula": "LaZn2Ga5", "space_group": "Immm", "property": "relaxed structure and formation energy", "method": {"name": "r²SCAN", "program": "dft", "known_error": "On alloys and other crystals with few anions or none in our tests, it missed measured formation enthalpies by 0.05 eV per atom and volumes by 1.5% on average. Its competing phases and elements may have used any of our builds. Put on one zero, their energies agreed within 0.13 meV per atom in nine of ten, but about one magnetic run in fifty ended in another state."}, "notes": ["A learned potential took the relaxation's first steps, and DFT finished it. No distortion of lower symmetry was looked for, except any that an order of spins or orbitals brings, so the crystal may be unstable against one.", "The hull is built from a list of measured and predicted phases of these elements, in the same method. Most of those were relaxed by a learned potential and then loosely by DFT, which in a few left the potential's cell as it was.", "The states at the Fermi level are averaged over about 0.1 eV.", "A label such as Ga1 counts that element's sites, in the structure's order.", "The formation energy is relative to double hcp La, hcp Zn and α-Ga.", "Our list of phases has no other structure of this formula, so none was compared."], "structure": {"cell": {"a": 4.283, "b": 6.886, "c": 10.33}, "sites": [["La", "2a", 0, 0, 0], ["Zn", "4j", 0.5, 0, 0.2556], ["Ga", "2d", 0.5, 0, 0.5], ["Ga", "8l", 0, 0.1888, 0.3663]], "relaxed_in": "r²SCAN", "before_relaxation": {"source": "a calculated one from the Alexandria database", "space_group": "Immm", "cell": {"a": 4.223, "b": 6.964, "c": 10.709}, "sites": [["La", "2a", 0, 0, 0], ["Zn", "4j", 0.5, 0, 0.2549], ["Ga", "2d", 0.5, 0, 0.5], ["Ga", "8l", 0, 0.1914, 0.3669]]}}, "values": {"formation_energy_eV_per_atom": -0.263, "energy_above_hull_meV_per_atom": 115, "cohesive_energy_eV_per_atom": 2.9, "band_gap_eV": 0.0, "states_at_fermi_level_per_eV_per_atom": 0.3, "unenhanced_sommerfeld_coefficient_mJ_per_K2_per_mol_of_atoms": 0.7, "density_g_per_cm3": 6.74, "volume_Å3_per_atom": 19.04, "magnetic_order": "none", "dimensions_of_bonding": 3, "is_polar": false, "nearest_neighbours_Å": {"Zn–Ga": 2.49, "La–Ga": 3.33}, "neighbours": {"La": "10 Ga (8 at 3.33 and 2 at 3.44 Å) and 4 Zn at 3.40 Å", "Zn": "7 Ga (2 at 2.49, 1 at 2.52 and 4 at 2.75 Å) and 2 La at 3.40 Å", "Ga1": "2 Zn at 2.52 Å (180° apart), 8 Ga at 2.86 Å and 2 La at 3.44 Å [cuboctahedron]", "Ga2": "3 Zn (1 at 2.49 and 2 at 2.75 Å), 4 Ga (1 at 2.60, 1 at 2.76 and 2 at 2.86 Å) and 2 La at 3.33 Å"}, "lowest_mixture_of_other_formulas": [{"formula": "LaGa6", "space_group": "C2/m", "share_of_atoms": 0.716, "formation_energy_eV_per_atom": -0.419, "structure_is_from": "our own calculations"}, {"formula": "LaZn13", "space_group": "Fm-3c", "share_of_atoms": 0.265, "formation_energy_eV_per_atom": -0.249, "structure_is_from": "the Materials Project"}, {"formula": "LaZnGa3", "space_group": "I4mm", "share_of_atoms": 0.019, "formation_energy_eV_per_atom": -0.589, "structure_is_from": "Alexandria"}], "energy_above_that_mixture_meV_per_atom": 115}, "notes_on_the_results": {"notes": ["No lower state came from starting with parallel or opposed spins.", "Its electrons could fill whole bands, but these overlap the next by at least 1.95 eV."]}, "run_times": {"relaxation_and_ground_state": ["The learned potential PET-MAD, first guess at the structure, which DFT may not use (8 atoms): 11 s on 4 vCPUs (AMD EPYC).", "r²SCAN single point, 6 runs (8 atoms): from 10 s (256 k-points, light settings) to 28 s (256 k-points, spin-polarised, light settings) on 4 vCPUs (Intel Xeon), summing to 1.8 min.", "r²SCAN single point, 4 runs (16 atoms, 128 k-points, spin-polarised, light settings): 9 to 16 s each on 16 vCPUs, summing to 48 s.", "r²SCAN relaxation, 2 runs (8 atoms): 13 s (576 k-points, 5 steps) and 18 s (288 k-points, 7 steps) on 16 vCPUs (Intel Xeon).", "r²SCAN single point with band energies (8 atoms, 288 k-points, bands at 244 k-points): 10 s on 16 vCPUs (Intel Xeon).", "Together these used 32 vCPU-minutes."]}}